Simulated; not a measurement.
{"formula": "LaRuAsO", "space_group": "P4/nmm", "property": "electric field gradients and quadrupole couplings", "method": {"name": "r²SCAN", "program": "dft", "known_error": "In our tests on 74 crystals, 83 quadrupole couplings of various elements lay typically 10% from the measured ones, and within 25% four times in five, though small ones can be far off."}, "notes": ["The gradients are for atoms at rest. Vzz is the tensor's principal value of largest size. A coupling is the size of eQVzz/h, for the isotope's tabulated quadrupole moment Q (Stone, IAEA, INDC(NDS)-0833, 2021)."], "caution": "Some of these results are doubtful; see the notes after them.", "values": {"sites": {"La": {"Vzz_1e21_V_per_m2": 3.22, "asymmetry": 0.0, "isotope": "139La", "quadrupole_coupling_size_MHz": 16.0, "highest_NQR_line_MHz": 3.44}, "Ru": {"Vzz_1e21_V_per_m2": 4.36, "asymmetry": 0.0, "isotope": "101Ru", "quadrupole_coupling_size_MHz": 48.4, "highest_NQR_line_MHz": 14.5}, "As": {"Vzz_1e21_V_per_m2": -5.45, "asymmetry": 0.0, "Vzz_axis": "along c", "isotope": "75As", "quadrupole_coupling_size_MHz": 41.0, "highest_NQR_line_MHz": 20.5}, "O": {"Vzz_1e21_V_per_m2": 0.51, "asymmetry": 0.0, "isotope": "17O", "quadrupole_coupling_size_MHz": 0.314, "highest_NQR_line_MHz": 0.094}}}, "structure": {"origin_choice": 2, "cell": {"a": 4.121, "c": 8.586}, "sites": [["La", "2c", 0.25, 0.25, 0.3603], ["Ru", "2a", 0.75, 0.25, 0], ["As", "2c", 0.25, 0.25, 0.8513], ["O", "2b", 0.75, 0.25, 0.5]], "relaxed_in": "r²SCAN", "starting_structure": "a calculated one from the Alexandria database"}, "ground_state": {"method": "r²SCAN", "program": "dft", "energy_above_hull_meV_per_atom": 0, "magnetic_order": "none"}, "notes_on_the_results": {"notes": ["By Löwdin's projections, As's p orbital along the axis of Vzz holds 1.24 electrons, and the two across it 1.16 each on average. These counts move charge from anions to cations, so they compare only between sites with like neighbours, and to about 0.03 electron. In our tests an imbalance of under 0.2 electron followed the gradient poorly.", "At La, Ru and O, a coarser mesh of k-points may change the gradient by up to a quarter, or by 0.04 × 10²¹ V/m² where it is small.", "The remaining notes are on the crystal's structure and ground state.", "Learned potentials relaxed some other structures of this formula and put them higher, and DFT didn't calculate them, so one may still be lower."]}, "run_times": {"this_property": ["r²SCAN single point with electric field gradients (8 atoms, 2,700 k-points): 13 s on 16 vCPUs (AMD EPYC).", "r²SCAN single point with electric field gradients (8 atoms, 1,210 k-points): 22 s on 4 vCPUs (AMD EPYC).", "r²SCAN single point (8 atoms, 576 k-points): 22 s on 4 vCPUs (AMD EPYC).", "Together these used 6.4 vCPU-minutes."]}}